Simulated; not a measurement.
{"formula": "TlGeSbO4", "space_group": "P2_1/m", "property": "refractive index and optical absorption", "method": {"name": "r²SCAN+rVV10 by independent particles, moved to HSE06's gap, without excitons, local fields, phonons or spin–orbit coupling", "program": "dft", "known_error": "In our tests on 54 crystals with direct gaps over 1.2 eV, it missed the refractive index measured below the gap by 3% on average, while Abbe numbers were about a quarter too high, and absorption near the edge was often only half the measured."}, "notes": ["Local fields would lower the index and the absorption most for light polarised perpendicular to its layers. In our tests on four layered semiconductors, that index less the one within the layers was 0.2 to 0.6 too high, so a large birefringence may be half the real one, and a small one many times too small or of the wrong sign. If p, d or f levels of Tl and Sb form a band edge, spin–orbit coupling mixes them, which can brighten a weak or forbidden transition, though not one that parity forbids.", "The onsets share the error of HSE06's gap. In our tests on 31 oxides and halides of Zn, Cd, Ga, In, Ge, Sn or Sb, HSE06's gap was nearly always narrower than the measured one, by 0.55 eV on average.", "Coordinates of k are in the reciprocal axes of the conventional cell.", "The remaining notes are on the crystal's structure and ground state.", "The gap in r²SCAN+rVV10 is typically 20 to 30% too narrow, by our tests."], "caution": "Some of these results are doubtful; see the notes after them.", "structure": {"cell": {"a": 5.777, "b": 5.661, "c": 8.534, "beta": 121.47}, "sites": [["Tl", "2e", 0.0899, 0.25, -0.0689], ["Ge", "2e", 0.784, 0.25, 0.2734], ["Sb", "2e", 0.3722, 0.25, 0.6129], ["O", "2e", 1.005, 0.25, 0.1984], ["O", "2e", 0.9783, 0.25, 0.5197], ["O", "4f", 0.438, 0.5024, 0.7927]], "relaxed_in": "r²SCAN+rVV10", "starting_structure": "a calculated one from the Alexandria database"}, "values": {"refractive_index_at_long_wavelengths": 2.07, "electronic_permittivity": 4.29, "refractive_index_at_589_nm": 2.15, "refractive_index_at_589_nm_by_polarisation": {"at 23° from c": 2.09, "along b": 2.16, "at 55° from a": 2.19}, "birefringence_at_long_wavelengths": 0.071, "birefringence_at_589_nm": 0.092, "abbe_number": 19, "onset_of_direct_absorption_at_1_per_μm_eV": 4.02, "onset_above_band_gap_eV": 0.25, "onset_of_direct_absorption_at_10_per_μm_eV": 4.24, "direct_absorption_at_589_nm_per_μm": 0, "efficiency_of_an_ideal_solar_cell_0.5_μm_thick_by_direct_absorption_percent": 0.0}, "ground_state": {"method": "r²SCAN+rVV10", "program": "dft", "energy_above_hull_meV_per_atom": 89, "magnetic_order": "none"}, "notes_on_the_results": {"notes": ["Every transition is moved up by 0.74 eV, which makes the least direct gap 4.01 eV, as in HSE06. The band gap in HSE06 is 3.77 eV, and without phonons nothing is absorbed between the two.", "The transition across r²SCAN+rVV10's least direct gap, at a point near k = (0.37, 0.39, −0.6), is weak: its Kane energy 2|p|²/m is 0.19 eV, as a mean over polarisations. The first transition at that point whose mean Kane energy is 1 eV or more lies 1.27 eV higher.", "The polarisations' onsets lie close together: their spread, from where one reaches 1 per μm to where all do, is 0.02 eV.", "Up to 11 eV, the mean ε₂, smoothed by 0.1 eV, has peaks of 5.4 at 5.4 eV, 4.4 at 7.2 eV, 3.6 at 9.1 eV and 3.2 at 9.9 eV.", "Spin–orbit coupling, which is left out, narrows the least direct gap by 0.11 eV, and may move the onsets by as much.", "The remaining notes are on the crystal's structure and ground state.", "The crystal's relaxation moved far from the starting structure."]}, "run_times": {"this_property": ["HSE06 single point with band energies (14 atoms, 24 k-points, bands at 10 k-points): 11 s on 16 vCPUs (AMD EPYC).", "r²SCAN+rVV10 single point with independent-particle optics (14 atoms, 72 k-points, 36-point k-mesh for the optics, 115 bands, k·p interpolation between the k-points): 47 s on 4 vCPUs (Intel Xeon).", "r²SCAN+rVV10 single point with independent-particle optics (14 atoms, 72 k-points, 1 k-point for the optics, 25 empty bands): 35 s on 4 vCPUs (Intel Xeon).", "Together these used 8.4 vCPU-minutes."]}}